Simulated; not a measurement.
{"formula": "MgB2", "space_group": "P6/mmm", "property": "lattice thermal conductivity", "of": {"temperature_K": 600}, "method": {"name": "the phonons' Boltzmann equation with three-phonon, four-phonon and isotope scattering but none by electrons, and wave-like tunnelling between branches, on forces from r²SCAN", "program": "The DFT code, phono3py 4.13 and FourPhonon 1.3, with our own scripts for the force constants", "known_error": "In our test on six metals, against the lattice's part in published calculations that have the electrons' scattering, three came within 15% and three were about 2 to 4 times too high, and four carbides and nitrides that we checked for their high values were 4 to 9 times too high."}, "notes": ["The conductivity is a mean over directions, for the perfect lattice as it is at 0 K, whether or not that survives to this temperature.", "The force constants were fitted to the forces in 78 randomly displaced supercells, without the long-range forces of Born charges, which need a gap.", "In r²SCAN the crystal has no gap, or one of under 0.1 eV. Heat that electrons carry, which is most of a good metal's, is left out, and so is their scattering of phonons. In our test, InAs, InSb and black phosphorus, whose calculated gaps are under 0.1 eV, came within 13% of their measured conductivities. Cu, TiC and θ-TaN came within 15% of the lattice's part in published calculations that have that scattering, but W was 4 times as high. Al was about 2 to 3.5 times as high as published even without it.", "The strongest bonds set the cubic forces' share, which says little of a loosely held atom.", "The carriers' medians are weighted by the heat that each mode carries, and that of the free path needn't be the product of the other two. These medians follow whichever modes still carry the heat, so more scattering can raise them.", "The carriers' speed along a direction is only its part that way, and the figures that name no direction are of the mean.", "Branches are counted from the lowest at each wavevector.", "The phonons' mesh has 6,137 wavevectors, and a listed mode's share of the heat is that of all its equivalent wavevectors together. The modes nearest Γ also stand for the longer waves that the mesh misses, so their shares, and those of the lowest frequencies, depend on the mesh.", "Tunnelling between branches is in the conductivity, and is left out of the shares of the heat and of the medians. Tunnelling isn't calculated again for any figure in grains, with one isotope or without four-phonon scattering.", "The grains' walls are taken to scatter every phonon.", "The heat capacity and the diffusivity too are the vibrations' alone.", "The supercells' electrons are smeared by 0.2 eV, which weakens any anomaly that comes from the Fermi surface.", "Wavevectors q are in the reciprocal axes of the conventional cell."], "structure": {"cell": {"a": 3.068, "c": 3.514}, "sites": [["Mg", "1a", 0, 0, 0], ["B", "2d", "1/3", "2/3", 0.5]], "relaxed_in": "r²SCAN", "starting_structure": "a measured one from the Crystallography Open Database"}, "values": {"conductivity_W_per_m_K": 26, "conductivity_by_axis_W_per_m_K": {"a": 34, "b": 34, "c": 12}, "isotopically_pure_conductivity_W_per_m_K": 30, "conductivity_in_100_nm_grains_W_per_m_K": 21, "lattice_thermal_diffusivity_mm2_per_s": 6.9, "isochoric_heat_capacity_MJ_per_m3_K": 3.83, "heat_carriers": {"median_free_path_nm": 8.0, "median_speed_km_per_s": 6.9, "median_lifetime_ps": 1.4, "percent_of_heat_capacity_that_carries_half_the_heat": 7.4}, "heat_carriers_along_the_best_direction": {"median_speed_km_per_s": 5.5, "median_lifetime_ps": 1.2, "percent_of_heat_capacity_that_carries_half_the_heat": 5.0}, "heat_carriers_along_the_worst_direction": {"median_speed_km_per_s": 4.8, "median_lifetime_ps": 4.7, "percent_of_heat_capacity_that_carries_half_the_heat": 0.39}, "frequency_below_which_heat_is_carried_cm-1": {"50%": 298, "90%": 627}, "percent_of_heat_by_frequency_cm-1": {"0 to 100": 17, "100 to 200": 19, "200 to 300": 15, "300 to 400": 8, "400 to 500": 12, "500 to 600": 15, "600 to 700": 11, "over 700": 4}, "percent_of_heat_by_branch": {"1": 14, "2": 17, "3": 20, "4": 7, "5": 13, "6": 17, "7 to 9": 12}, "modes_that_carry_the_most_heat": [{"branch": 3, "at": "q = (1/19, 0, 0)", "equivalent_wavevectors": 6, "frequency_cm-1": 85, "speed_km_per_s": 12, "lifetime_ps": 21, "percent_of_heat": 3.3}, {"branch": 3, "at": "q = (1/19, 0, 1/17)", "equivalent_wavevectors": 12, "frequency_cm-1": 92, "speed_km_per_s": 12, "lifetime_ps": 12, "percent_of_heat": 2.8}, {"branch": 3, "at": "q = (0, 0, 1/17)", "equivalent_wavevectors": 2, "frequency_cm-1": 57, "speed_km_per_s": 10, "lifetime_ps": 63, "percent_of_heat": 1.9}, {"branch": 1, "at": "q = (1/19, 0, 1/17)", "equivalent_wavevectors": 12, "frequency_cm-1": 63, "speed_km_per_s": 7.9, "lifetime_ps": 15, "percent_of_heat": 1.6}, {"branch": 2, "at": "q = (1/19, 0, 2/17)", "equivalent_wavevectors": 12, "frequency_cm-1": 94, "speed_km_per_s": 7.8, "lifetime_ps": 18, "percent_of_heat": 1.4}, {"branch": 2, "at": "q = (1/19, 0, 0)", "equivalent_wavevectors": 6, "frequency_cm-1": 56, "speed_km_per_s": 8.4, "lifetime_ps": 20, "percent_of_heat": 1.4}, {"branch": 2, "at": "q = (1/19, 1/19, 1/17)", "equivalent_wavevectors": 12, "frequency_cm-1": 101, "speed_km_per_s": 7.8, "lifetime_ps": 12, "percent_of_heat": 1.0}, {"branch": 2, "at": "q = (1/19, 0, 1/17)", "equivalent_wavevectors": 12, "frequency_cm-1": 64, "speed_km_per_s": 7.8, "lifetime_ps": 9.3, "percent_of_heat": 1.0}], "heat_capacity_weighted_anharmonic_linewidth_percent_of_frequency": 1.4, "cubic_forces_at_classical_thermal_displacements_percent_of_harmonic": 20, "four_phonon_percent_of_heat_carrying_phonons_scattering": 10, "tunnelling_percent_of_conductivity": 1}, "ground_state": {"method": "r²SCAN", "program": "dft", "energy_above_hull_meV_per_atom": 0, "magnetic_order": "none"}, "notes_on_the_results": {"notes": ["The conductivity would be 13% higher without four-phonon scattering, and 5% lower in the relaxation-time approximation.", "Our own correction for the longest sound waves, which phono3py's mesh samples poorly, gives 6% of the conductivity.", "A separate calculation of its harmonic spectrum, by frozen waves, found no imaginary mode at its own wavevectors."]}, "run_times": {"this_property": ["Drawing of randomly displaced supercells: 1 s on 4 vCPUs (AMD EPYC).", "r²SCAN single point, 82 runs: from 5 s (30 atoms, 60 k-points) to 41 s (24 atoms, 210 k-points) on 16 vCPUs, summing to 19 min.", "phono3py and FourPhonon, phonon Boltzmann transport with three-phonon scattering and randomly sampled four-phonon processes, after a fit of force constants to given forces (3 atoms, 6,137 three-phonon q-points): 4.7 min on 16 vCPUs (Intel Xeon).", "Together these used 6.3 vCPU-hours."]}}